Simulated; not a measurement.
{"formula": "CuMn4O8", "space_group": "C2/m", "property": "orbital make-up of the electronic states", "method": {"name": "r²SCAN+U (U = 3 eV on Cu and 1.7 eV on Mn), with Löwdin's projections of the states", "program": "our DFT code", "known_error": "In our tests on eleven compounds of Cr to Ni, VASP's U, which acts on other orbitals than our DFT code's, gave the d states 1 to 9 points more of the valence edge, in one made the lowest empty state another band's, and moved the d states' centre up by up to 0.4 eV and the anion's p down by up to 0.6 in the five where those were compared, while another choice of orbitals often changes a share by 10 to 60% of itself."}, "notes": ["Our DFT code projects the states on free atoms' orbitals, made orthogonal by Löwdin's method, and our own script averages over energy, so counts and shares are approximate.", "A shell's centre is the mean energy of the middle 80% of its filled states, over all its element's atoms, and its marks are the means around their 10% and 90% points. Its count includes its share of the bonds, so a formally empty shell has one too.", "What a shell has below the lowest energy that is counted, as in the 2s bands of N, O and F, is left out, so its count can be short.", "Energies are from the valence-band top, and states are counted down to −12 eV. A shell may have gaps between its marks, so its centre is a mean and needn't be a level. Weight in a distant band can pull a mark far out, and the centre too.", "The U lowers the filled states of the shell that it acts on and raises the empty ones, so these figures depend on its size.", "The shares of the highest filled and the lowest empty state are means over any states that are degenerate with them. Those within 0.3 eV can differ, since a flatter band nearby can outweigh that state.", "The rest of the states lies in shells that aren't named, such as most elements' outer s, or in no orbital, as between the atoms. Most metals' empty p shells aren't projected on, so their neighbours' counts and shares take in part of that weight.", "The remaining notes are on the crystal's structure and ground state.", "In our tests on ten oxides and oxychlorides of divalent Cu, the gap in r²SCAN with a U missed measured ones by 0.4 eV on average, and was from 1.0 too narrow to 0.4 too wide.", "r²SCAN+U can choose the wrong magnetic order, or give one to a crystal that really has none.", "Where Cu is beyond divalent, the gap and the moments can be false: r²SCAN with a U gave both to LaCuO₃, whose films are paramagnetic metals (Wang et al., arXiv:2504.07369, 2025)."], "caution": "The crystal's structure or ground state is in some doubt; see the notes after the results.", "values": {"filled_shells": {"Cu 3d": {"electrons_per_atom": 9.2, "centre_eV": -3.76, "lower_mark_eV": -6.1, "upper_mark_eV": -1.9}, "Mn 3d": {"electrons_per_atom": 4.8, "centre_eV": -4.29, "lower_mark_eV": -6.7, "upper_mark_eV": -1.8}, "O 2p": {"electrons_per_atom": 5.0, "centre_eV": -3.78, "lower_mark_eV": -6.3, "upper_mark_eV": -1.5}}, "shares_within_0.3_eV_of_the_valence_band_top_percent": {"O 2p": 62, "Mn 3d": 31, "Cu 3d": 3, "the rest": 4}, "shares_within_0.3_eV_of_the_conduction_band_bottom_percent": {"O 2p": 33, "Cu 3d": 32, "Mn 3d": 29, "the rest": 6}, "shares_of_the_highest_filled_state_percent": {"O 2p": 61, "Mn 3d": 28, "Cu 3d": 6, "the rest": 5}, "shares_of_the_lowest_empty_state_percent": {"Cu 3d": 40, "O 2p": 27, "Mn 3d": 26, "the rest": 6}, "other_spins_edge_below_the_valence_band_top_eV": 0.98, "other_spins_edge_above_the_conduction_band_bottom_eV": 0.94, "top_and_bottom_have_opposite_spins": false}, "structure": {"cell": {"a": 9.996, "b": 5.669, "c": 7.178, "beta": 131.6}, "sites": [["Cu", "2a", 0, 0, 0], ["Mn", "4h", 0, 0.2493, 0.5], ["Mn", "4i", 0.2638, 0, 0.9918], ["O", "4i", 0.1746, 0, 0.6661], ["O", "4i", 0.3319, 0, 0.3167], ["O", "8j", 0.0847, 0.2282, 0.8884]], "relaxed_in": "r²SCAN+U (U = 3 eV on Cu and 1.7 eV on Mn)", "starting_structure": "a calculated one from the Alexandria database"}, "ground_state": {"method": "r²SCAN+U", "program": "our DFT code", "energy_above_hull_meV_per_atom": 48, "magnetic_order": "ferrimagnetic"}, "notes_on_the_results": {"notes": ["The remaining notes are on the crystal's structure and ground state.", "Another structure of this formula, one from our own calculations in space group Pmn2_1, lies 44 meV per atom below the crystal.", "The electrons with a U may settle in several states, and this is the lowest that a search found in this cell."]}, "run_times": {"this_property": ["Our DFT code, r²SCAN+U single point with density of states (13 atoms, 6×6×6 k-mesh, 12×12×12 k-mesh for the density of states, spin-polarised): 82 s on 16 vCPUs (AMD EPYC)."]}}